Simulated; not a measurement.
{"formula": "MgAu5Zn6", "space_group": "Immm", "property": "optical response and colour of a metal", "method": {"name": "r²SCAN", "program": "dft", "known_error": "In our tests on 21 metals, its reflectance near 633 nm missed the measured one by 4 percentage points in the median, but by 19 to 28 in copper, TiN and AuAl₂, and in an earlier test by 38 in VN."}, "notes": ["The spectrum is that of independent particles, without local fields or spin–orbit coupling. The free electrons' damping isn't calculated, but taken as 0.1 eV. The transitions between bands are smeared by 0.1 eV, and their lifetimes, which would smooth peaks and dips, are left out.", "A reflectance is a flat surface's at normal incidence, and the colour is that of its mirror reflection in daylight. They and ε are means over polarisations. The film is free-standing and has that mean ε, and the sunlight is AM1.5G. The sphere is far smaller than the wavelength, and a value for a range is a mean over photon energy.", "r²SCAN puts the filled d bands of Au too high, so any transitions from them begin too low, in a true metal by some tenths of an eV.", "The lowest plasmon is taken as the first energy at which ε₁ rises through zero with an ε₂ under 2, or under 5 if that zero is sharp. The strongest peak of energy loss can lie far higher. Over 8 eV ε₁ often grazes zero, so the plasmon can be many eV wide, and another zero could have counted. Its energy hasn't been tested against measurement."], "structure": {"cell": {"a": 4.269, "b": 6.978, "c": 12.716}, "sites": [["Mg", "2a", 0, 0, 0], ["Au", "2d", 0.5, 0, 0.5], ["Au", "4i", 0, 0, 0.3207], ["Au", "4j", 0.5, 0, 0.1487], ["Zn", "4h", 0, 0.2264, 0.5], ["Zn", "8l", 0, 0.265, 0.1708]], "relaxed_in": "r²SCAN", "starting_structure": "a calculated one from the Alexandria database"}, "values": {"unscreened_plasma_energy_of_free_electrons_eV": 7.13, "least_unscreened_plasma_energy_over_polarisations_eV": 6.99, "polarisation_of_plasmon_and_onset": "none, as they are those of the mean ε", "lowest_plasmon_eV": 11.22, "interband_onset_eV": null, "reflectance_percent": {"450 nm": 69, "550 nm": 73, "633 nm": 76, "650 nm": 76}, "permittivity_at_633_nm": {"ε1": -19, "ε2": 17}, "interband_ε2": {"0.5 eV": 142, "0.75 eV": 65, "1 eV": 32, "1.25 eV": 23, "1.5 eV": 21, "2 eV": 16, "3 eV": 9.1, "5 eV": 3.3}, "plasmonic_quality_−ε1/ε2_at_633_nm": 1.1, "colour_CIELAB": {"L*": 88, "a*": 2, "b*": 3, "C*": 3}, "sunlight_absorbed_by_an_opaque_piece_percent": 20, "daylight_through_a_10_nm_film_percent": 23, "width_of_hyperbolic_range_eV": 0.0, "absorption_of_a_small_sphere_in_water_um2_per_um3": {"400 to 700 nm": 13, "700 to 1350 nm": 2.3}, "mean_interband_ε2_from_800_to_2500_nm": 48}, "ground_state": {"method": "r²SCAN", "program": "dft", "energy_above_hull_meV_per_atom": 44, "magnetic_order": "none"}, "notes_on_the_results": {"notes": ["The free electrons' plasma energy is 7.13 eV (7.1 along a, 7.2 along b and 7.0 along c). With the transitions between bands, the lowest plasmon lies at 11.22 eV, where the mean ε₁ rises through zero and ε₂, with the free electrons' part, is 1.9.", "The mean ε₂ of the transitions between bands is already over 1 at 0.3 eV, the lowest energy that is looked at, so no onset is given. A clear window, in which it stays under 1 just above the plasmon, is looked for only where the plasmon lies under 5 eV.", "At 633 nm, depending on the polarisation, it reflects 76% along a, 79% along b and 73% along c, a contrast of 5 points by the unrounded values.", "Between 0.5 and 5 eV, a small sphere of it in water absorbs with its most prominent peak at 4.68 eV, where its cross-section for each volume is 141 μm² per μm³ and ε is −2.9 + 3.1i. The sphere's plasmon needs ε₁ near −3.5 and a small ε₂."]}, "run_times": {"this_property": ["r²SCAN single point with independent-particle optics (12 atoms, 320 k-points, 160-point k-mesh for the optics, 148 bands, k·p interpolation between the k-points): 2.1 min on 4 vCPUs (AMD EPYC)."]}}